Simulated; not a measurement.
{"material": "amorphous SiO₂/largely crystalline HfO₂ with an oxide layer of 75% Ce and 25% Nb", "family": "dipole layers between amorphous silica and largely crystalline hafnia", "design": {"dopant": "Nb", "codopant": "Ce", "share": 75}, "added_cations_1e14_per_cm2": {"Ce": 5.44, "Nb": 1.81}, "method": "Learned potentials made this structure. NEP89 quenched the two films, and PET-MAD relaxed them, and then, with every mass set to 25 u, melted the middle of the stack at 5000 K, held it at 3200 K for 4.5 ps, cooled it to 1400 K in 9 ps and then to 100 K, and relaxed it. r²SCAN at 500 eV (PAW, Γ point, dipole correction) then relaxed it for up to 12 steps, towards 0.12 eV/Å. Atoms tagged 0 stayed where the potentials put them, and those tagged 2 moved as one body. The undoped stacks' and crystalline oxides' values were calculated beforehand in the DFT code, with the same PAW files. A threshold shift is the vacuum step of a blank, which is the same stack with a layer of HfO₂, less this stack's.", "check_against_measurements": "This method missed its check: for six elements, differences between mean shifts were 0.32 V off, where 0.25 was allowed and predicting no change gives 0.44. That supports a large change's direction, and not its size. The other quantities are unchecked. No measured shift was compared for Ce. No measured shift was compared for Nb.", "limits": "There is no silicon channel, gate metal or fixed charge, and the layer was put at the interface by hand. The potentials have no explicit long-range electrostatics. PET-MAD's energies favour large dipoles more than r²SCAN's do, so it probably exaggerates differences between layers. The slab's free faces can set its gap. The melt's height is fixed by an assumed volume for each oxide, which the added thickness mostly repeats.", "note": "This is one small glass. Its step scatters from glass to glass by 0.6 to 1.2 V, depending on the layer, so only the mean of many is a prediction. A state's shares are as the DFT code divides it among the atoms, and another division would give other shares.", "zero_of_the_shifts": "The blank only adds HfO₂ to HfO₂, which should shift nothing, yet its vacuum step lies 0.26 ± 0.05 V from that of the stack with no layer, for an unknown cause. So the zero of these shifts is unsure by about that much, and those from the blank were mostly more negative than the measured ones.", "threshold_shift_of_all_cells_V": {"mean": -0.548, "standard_error": 0.058, "cells": 121, "mean_from_the_stack_with_no_layer": -0.285}, "r2SCAN": {"vacuum_step_hafnia_less_silica_eV": -1.362, "slab_gap_eV": 1.246, "highest_filled_state_shares": {"Si": 0.0, "O": 0.94, "Hf": 0.06, "Nb": 0.0, "Ce": 0.0}, "lowest_empty_state_shares": {"Si": 0.0, "O": 0.03, "Hf": 0.0, "Nb": 0.0, "Ce": 0.97}, "threshold_shift_V": -0.011, "largest_force_left_eV_per_angstrom": 0.434, "dopants": {"Ce": {"effective_coordination_number": 4.73, "oxygen_bond_angstrom": 2.222, "share_of_its_oxygens_on_Si": 0.25, "share_of_its_oxygens_on_Hf": 0.62}, "Nb": {"effective_coordination_number": 5.07, "oxygen_bond_angstrom": 1.958, "share_of_its_oxygens_on_Si": 0.0, "share_of_its_oxygens_on_Hf": 0.82}}, "Si_O_Si_bridges": 44, "oxygens_on_one_Si": 9, "O_O_bonds": 0}, "structure_from_the_learned_potentials": {"cell_angstrom": [10.5, 10.5, 30.0], "elements": "Si Si Si O Si O Si O O O O Si Si Si Si O O Si O Si Si O O Si O Si O O Si O O Si O Si O Si Si O Si Si Si O O O O O O O O Si O O O O Si O O O O O O O O O O O O O O O O O O Hf Hf O O O O O O O O O Hf O O O O O O O O Hf O O O Hf O Hf O O Hf O Hf Hf Hf O O O Hf O O Hf Hf O O Hf O O Hf Hf O O O Hf Hf O O Hf Hf O Hf O O O O Hf Hf O O Hf O O O O Nb Ce O O O O O O O Ce Ce O O O O O Ce O Nb Ce Ce O O", "tags": "1011110001110111010111011010011010000100011100000101010010010000010101112111121121112221222121112212112211222222221122221121211112112121121212211111111111111111111111111", "positions_angstrom": [[3.321, 10.343, 14.521], [4.583, 10.281, 6.396], [4.365, 6.186, 10.759], [9.086, 9.68, 12.098], [8.598, 5.264, 11.434], [8.344, 4.125, 10.323], [7.96, 3.932, 8.782], [3.571, 0.845, 5.638], [2.392, 4.998, 7.9], [0.892, 0.283, 11.566], [5.681, 6.758, 9.957], [7.516, 9.678, 12.485], [2.43, 1.911, 6.155], [2.171, 1.373, 11.675], [4.736, 3.053, 10.726], [2.849, 0.921, 10.17], [4.439, 0.126, 7.999], [10.152, 2.98, 12.558], [9.932, 1.533, 7.654], [7.126, 1.987, 12.292], [10.085, 10.152, 10.909], [4.17, 6.568, 12.284], [4.771, 2.489, 9.177], [7.0, 7.004, 13.044], [4.403, 4.592, 10.611], [3.667, 1.329, 8.801], [3.062, 6.673, 9.973], [2.744, 3.464, 5.727], [8.448, 7.494, 6.953], [9.038, 6.651, 10.724], [8.492, 7.205, 13.653], [3.612, 7.319, 6.683], [2.476, 10.389, 15.943], [7.721, 10.218, 6.215], [0.664, 5.128, 6.034], [2.115, 6.365, 8.732], [6.062, 6.389, 8.422], [8.744, 2.207, 12.147], [2.249, 4.91, 6.275], [8.604, 1.15, 8.508], [9.87, 1.815, 6.051], [3.674, 2.43, 11.857], [0.073, 8.777, 10.212], [9.707, 4.573, 12.432], [9.361, 3.34, 5.713], [0.924, 1.578, 5.586], [7.606, 2.42, 8.323], [9.434, 7.773, 8.231], [8.337, 8.736, 5.912], [10.026, 7.376, 9.661], [4.711, 6.505, 7.561], [6.232, 2.879, 11.292], [7.852, 10.403, 7.827], [2.521, 0.814, 13.362], [9.651, 4.77, 6.457], [9.295, 4.494, 8.029], [0.657, 6.284, 9.372], [6.132, 10.405, 5.869], [3.072, 6.178, 5.627], [6.788, 0.466, 11.83], [4.128, 8.732, 6.097], [7.008, 7.414, 7.647], [8.808, 6.131, 6.122], [6.715, 4.896, 8.411], [2.352, 7.602, 7.693], [3.334, 4.749, 14.644], [8.712, 0.802, 5.471], [7.206, 5.581, 12.237], [2.51, 1.845, 7.782], [9.211, 0.642, 9.924], [6.766, 8.305, 12.084], [6.648, 2.408, 13.803], [8.721, 1.708, 24.455], [2.624, 7.132, 20.507], [3.187, 4.914, 16.854], [7.781, 8.301, 16.225], [2.285, 5.075, 20.423], [8.691, 3.459, 22.501], [4.689, 0.795, 18.082], [7.989, 1.792, 19.997], [1.036, 8.694, 24.529], [3.944, 8.754, 20.756], [6.124, 3.535, 19.508], [5.866, 6.945, 14.201], [4.845, 5.196, 22.985], [8.724, 8.7, 24.465], [8.688, 10.447, 22.509], [1.087, 2.688, 11.841], [5.965, 3.45, 22.689], [3.475, 1.701, 24.467], [8.694, 6.958, 22.5], [2.578, 2.835, 19.014], [0.721, 6.953, 22.7], [2.877, 1.56, 17.357], [0.119, 9.52, 15.646], [5.82, 7.459, 18.718], [3.476, 8.691, 24.455], [7.435, 6.949, 24.082], [2.878, 7.72, 18.63], [10.101, 5.204, 22.987], [2.549, 10.384, 18.888], [7.163, 1.369, 17.662], [7.429, 3.454, 24.081], [3.442, 6.93, 22.507], [8.344, 3.866, 20.393], [2.175, 10.374, 20.839], [10.101, 8.699, 22.998], [3.435, 10.453, 22.51], [3.436, 3.441, 22.502], [3.474, 5.187, 24.461], [10.101, 1.702, 22.994], [1.034, 1.702, 24.524], [1.031, 5.202, 24.519], [7.432, 10.451, 24.089], [0.464, 1.057, 15.36], [10.091, 4.879, 20.911], [0.713, 3.452, 22.703], [2.186, 10.448, 24.099], [6.285, 8.697, 24.513], [0.714, 10.449, 22.715], [1.029, 3.5, 20.362], [4.099, 3.712, 20.09], [6.28, 5.2, 24.511], [1.198, 8.64, 20.689], [8.721, 5.208, 24.452], [3.515, 6.901, 14.129], [6.209, 5.685, 19.495], [3.6, 8.882, 14.005], [4.709, 1.781, 20.758], [2.184, 6.944, 24.092], [4.539, 9.102, 18.679], [6.67, 4.679, 15.884], [4.844, 1.701, 22.991], [5.28, 9.038, 16.738], [6.282, 1.707, 24.514], [9.243, 3.407, 16.968], [8.244, 5.295, 18.634], [4.852, 8.695, 22.989], [9.204, 1.523, 18.075], [5.96, 10.451, 22.705], [0.716, 1.212, 17.374], [2.185, 3.448, 24.09], [5.967, 6.946, 22.69], [7.3, 5.356, 21.055], [9.995, 3.133, 19.185], [4.01, 6.618, 16.15], [9.87, 5.243, 17.484], [0.748, 9.144, 17.885], [7.443, 9.92, 14.075], [1.06, 1.569, 20.972], [4.721, 5.471, 20.902], [6.138, 10.007, 19.741], [4.374, 5.025, 18.448], [4.654, 0.741, 14.861], [1.506, 6.956, 14.368], [8.124, 3.522, 15.178], [10.087, 7.559, 14.942], [10.336, 7.192, 17.386], [9.353, 5.513, 15.717], [4.097, 3.103, 16.629], [2.084, 2.341, 15.555], [8.969, 1.13, 15.959], [6.788, 10.39, 15.948], [1.239, 4.877, 17.502], [6.173, 1.28, 19.4], [6.27, 6.957, 16.407], [3.994, 2.835, 14.346], [10.25, 2.605, 14.136], [9.637, 10.11, 18.632]]}, "structure_after_r2SCAN": {"cell_angstrom": [10.5, 10.5, 30.0], "elements": "Si Si Si O Si O Si O O O O Si Si Si Si O O Si O Si Si O O Si O Si O O Si O O Si O Si O Si Si O Si Si Si O O O O O O O O Si O O O O Si O O O O O O O O O O O O O O O O O O Hf Hf O O O O O O O O O Hf O O O O O O O O Hf O O O Hf O Hf O O Hf O Hf Hf Hf O O O Hf O O Hf Hf O O Hf O O Hf Hf O O O Hf Hf O O Hf Hf O Hf O O O O Hf Hf O O Hf O O O O Nb Ce O O O O O O O Ce Ce O O O O O Ce O Nb Ce Ce O O", "tags": "1011110001110111010111011010011010000100011100000101010010010000010101112111121121112221222121112212112211222222221122221121211112112121121212211111111111111111111111111", "positions_angstrom": [[3.77, 10.892, 14.335], [4.583, 10.281, 6.396], [4.416, 6.249, 10.758], [9.267, 9.836, 12.292], [8.673, 5.33, 11.342], [8.328, 4.156, 10.317], [7.96, 3.932, 8.782], [3.571, 0.845, 5.638], [2.392, 4.998, 7.9], [0.942, 0.421, 11.55], [5.721, 6.811, 9.945], [7.656, 9.794, 12.571], [2.43, 1.911, 6.155], [2.252, 1.489, 11.615], [4.836, 3.075, 10.728], [2.91, 0.895, 10.171], [4.439, 0.126, 7.999], [10.354, 3.128, 12.392], [9.932, 1.533, 7.654], [7.408, 2.161, 12.372], [10.138, 10.251, 10.954], [4.22, 6.789, 12.224], [4.771, 2.489, 9.177], [7.21, 7.116, 12.977], [4.57, 4.644, 10.727], [3.667, 1.329, 8.801], [3.091, 6.605, 9.954], [2.744, 3.464, 5.727], [8.448, 7.494, 6.953], [9.024, 6.734, 10.666], [8.545, 7.188, 13.896], [3.612, 7.319, 6.683], [3.184, 10.992, 15.882], [7.721, 10.218, 6.215], [0.664, 5.128, 6.034], [2.115, 6.365, 8.732], [6.062, 6.389, 8.422], [8.995, 2.311, 11.975], [2.249, 4.91, 6.275], [8.604, 1.15, 8.508], [9.87, 1.815, 6.051], [3.731, 2.484, 11.793], [0.068, 8.848, 10.263], [9.843, 4.718, 12.31], [9.361, 3.34, 5.713], [0.924, 1.578, 5.586], [7.606, 2.42, 8.323], [9.434, 7.773, 8.231], [8.337, 8.736, 5.912], [10.059, 7.46, 9.653], [4.711, 6.505, 7.561], [6.272, 2.95, 11.503], [7.852, 10.403, 7.827], [2.505, 1.005, 13.352], [9.651, 4.77, 6.457], [9.295, 4.494, 8.029], [0.669, 6.338, 9.402], [6.132, 10.405, 5.869], [3.072, 6.178, 5.627], [7.005, 0.635, 11.969], [4.128, 8.732, 6.097], [7.008, 7.414, 7.647], [8.808, 6.131, 6.122], [6.715, 4.896, 8.411], [2.352, 7.602, 7.693], [3.505, 5.454, 14.681], [8.712, 0.802, 5.471], [7.36, 5.635, 12.266], [2.51, 1.845, 7.782], [9.183, 0.624, 9.935], [7.099, 8.394, 11.967], [7.358, 2.67, 13.928], [9.716, 2.573, 24.201], [3.449, 7.966, 20.367], [3.895, 5.608, 16.799], [8.651, 9.014, 16.137], [3.177, 5.877, 20.229], [9.686, 4.324, 22.246], [5.479, 1.559, 17.81], [8.793, 2.51, 19.816], [2.031, 9.559, 24.274], [4.778, 9.588, 20.505], [6.977, 4.292, 19.337], [5.985, 7.133, 14.001], [5.84, 6.061, 22.731], [9.719, 9.565, 24.21], [9.683, 11.312, 22.254], [1.223, 2.845, 11.585], [6.96, 4.314, 22.434], [4.47, 2.566, 24.213], [9.688, 7.823, 22.245], [3.54, 3.6, 18.725], [1.716, 7.817, 22.445], [3.649, 2.237, 17.125], [0.856, 10.074, 15.621], [6.526, 8.204, 18.324], [4.471, 9.556, 24.201], [8.43, 7.814, 23.827], [3.588, 8.515, 18.478], [11.096, 6.069, 22.732], [3.336, 11.168, 18.662], [7.907, 2.225, 17.473], [8.424, 4.319, 23.827], [4.436, 7.795, 22.253], [9.162, 4.68, 20.22], [3.059, 11.27, 20.617], [11.096, 9.564, 22.744], [4.43, 11.318, 22.256], [4.431, 4.305, 22.247], [4.469, 6.052, 24.207], [11.096, 2.567, 22.739], [2.029, 2.567, 24.269], [2.026, 6.067, 24.265], [8.427, 11.316, 23.835], [1.107, 1.571, 15.189], [10.975, 5.685, 20.602], [1.708, 4.317, 22.448], [3.18, 11.312, 23.844], [7.28, 9.562, 24.258], [1.709, 11.314, 22.461], [1.865, 4.394, 19.804], [4.956, 4.52, 19.944], [7.275, 6.065, 24.256], [2.049, 9.538, 20.539], [9.716, 6.073, 24.198], [3.784, 7.479, 14.043], [7.046, 6.454, 19.112], [4.205, 9.444, 13.862], [5.543, 2.557, 20.54], [3.179, 7.808, 23.838], [5.327, 9.888, 18.444], [7.441, 5.668, 15.968], [5.839, 2.566, 22.736], [6.003, 9.923, 16.487], [7.277, 2.572, 24.26], [9.889, 3.995, 16.564], [9.047, 5.991, 18.365], [5.847, 9.56, 22.734], [9.953, 2.208, 17.887], [6.955, 11.316, 22.45], [1.435, 1.942, 17.181], [3.18, 4.313, 23.835], [6.962, 7.811, 22.436], [8.173, 6.236, 20.715], [10.659, 3.964, 18.829], [4.448, 7.37, 16.039], [10.631, 5.818, 17.321], [1.514, 9.774, 17.766], [7.391, 9.842, 14.153], [1.918, 2.491, 20.627], [5.645, 6.302, 20.642], [6.947, 10.767, 19.449], [5.232, 5.731, 18.233], [4.964, 1.506, 14.357], [1.79, 7.8, 14.146], [8.724, 4.586, 14.914], [10.401, 8.279, 14.861], [11.09, 7.73, 17.253], [10.344, 6.094, 15.471], [4.775, 3.804, 16.272], [2.68, 2.93, 15.269], [9.616, 1.435, 15.909], [7.458, 11.35, 15.723], [2.0, 5.425, 17.668], [7.004, 2.071, 19.215], [6.861, 7.93, 15.936], [4.304, 3.606, 14.075], [10.595, 2.907, 13.963], [10.474, 10.836, 18.555]]}, "run_times": ["melt and quench of 2 cells with the learned potential PET-MAD, 64 runs (169 atoms): 2,095 to 5,695 s each on 4 vCPUs (AMD EPYC, Intel Xeon).", "r²SCAN relaxation, 127 runs (169 atoms): 546 to 6,864 s each on 16 vCPUs (AMD EPYC, Intel Xeon).", "HSE06 single point, 4 runs (169 atoms): 672 to 1,962 s each on 16 vCPUs (AMD EPYC, Intel Xeon).", "r²SCAN relaxation, with no result as it passed its time limit: 21,604 s on 16 vCPUs (Intel Xeon)."]}